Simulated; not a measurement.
{"formula": "KIF", "space_group": "I4/mmm", "property": "effective masses", "method": {"name": "r²SCAN+rVV10 without spin–orbit coupling or phonons, as the bare bands' conductivity masses, averaged over each edge's carriers at 300 K", "program": "The DFT code and BoltzTraP2 26.3.1", "known_error": "In our tests against HSE06 with spin–orbit coupling, r²SCAN's mean masses were 8% off for the electrons of 12 semiconductors and 13% off for the holes of nine, which were mostly too light."}, "notes": ["A carrier's mass is the harmonic mean over directions.", "The distance to the next band is the least at one k-point, among the states within 0.1 eV of the edge.", "Spin–orbit coupling on its heavy atoms can change the masses markedly.", "Values are capped at 50 mₑ. A heavier mass is only rough, and the interpolation's noise can make it far too light.", "Coordinates of k are in the reciprocal axes of the conventional cell.", "The remaining notes are on the crystal's structure and ground state.", "The gap of a halide in r²SCAN+rVV10 is typically 25 to 35% too narrow, by our tests."], "values": {"electron_mass_mₑ": 0.97, "electron_masses_by_direction_mₑ": {"in the ab plane": 1.6, "along c": 0.54}, "electron_density_of_states_mass_mₑ": 1.0, "effective_density_of_conduction_states_at_300_K_per_cm3": 2.7e+19, "conduction_bottom_at": "zone-boundary point k = (0, 0, 1)", "distance_to_the_next_conduction_band_eV": 3.18, "hole_mass_mₑ": 0.96, "hole_masses_by_direction_mₑ": {"in the ab plane": 0.64, "along c": "over 50"}, "hole_density_of_states_mass_mₑ": 4.3, "effective_density_of_valence_states_at_300_K_per_cm3": 2.2e+20, "valence_top_at": "zone-boundary point k = (0.5, 0, 0.5)", "distance_to_the_next_valence_band_eV": 1.33}, "structure": {"cell": {"a": 3.971, "c": 20.497}, "sites": [["K", "4e", 0, 0, 0.1815], ["I", "4e", 0, 0, 0.4333], ["F", "4e", 0, 0, 0.306]], "relaxed_in": "r²SCAN+rVV10", "starting_structure": "a calculated one from the Alexandria database"}, "ground_state": {"method": "r²SCAN+rVV10", "program": "dft", "energy_above_hull_meV_per_atom": 65, "magnetic_order": "none"}, "notes_on_the_results": {"notes": ["Holes, whose edge lies at the zone-boundary point k = (0.5, 0, 0.5): 0.64 mₑ in the ab plane and 1100 along c, with a harmonic mean of 0.96. Their density-of-states mass, with all bands and valleys, is 4.32 mₑ. At the edge's own wavevector, the next band lies 1.40 eV lower. Among the states within 0.1 eV of the edge, that vertical distance falls to about 1.33 eV."]}, "run_times": {"this_property": ["r²SCAN+rVV10 single point with band energies, 3 runs (6 atoms, 64 k-points): from 6 s (bands at 1 k-point) to 22 s (bands at 156 k-points) on 4 vCPUs (Intel Xeon), summing to 38 s.", "r²SCAN+rVV10 single point with band energies, 4 runs (6 atoms, 64 k-points): from 7 s (bands at 249 k-points) to 16 s (bands at 320 k-points) on 16 vCPUs (Intel Xeon), summing to 44 s.", "BoltzTraP2, band interpolation and Boltzmann transport (6 atoms, 3 bands, 666 irreducible k-points): 20 s on 4 vCPUs (AMD EPYC).", "Together these used 16 vCPU-minutes."]}}